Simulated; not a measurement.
{"formula": "CuSbAs2", "space_group": "I-42d", "property": "vacancy", "of": {"defect": "As vacancy", "charge": 0}, "method": {"name": "r²SCAN+rVV10 supercell, relaxed in a fixed cell", "program": "dft", "known_error": "In 25 pure metals the vacancy's energy was 0.3 eV from the measured one on average and up to 1.1 eV off; no alloy or metallic compound was checked, and of magnetic compounds only two oxides, whose O vacancies were 0.3 and 0.9 eV too high."}, "notes": ["It is in a supercell of 48 atoms that repeats every 10.8 Å.", "The values leave out spin–orbit coupling."], "caution": "Some of these results are doubtful; see the notes after them.", "structure": {"cell": {"a": 5.745, "c": 11.568}, "sites": [["Cu", "4a", 0, 0, 0], ["Sb", "4b", 0, 0, 0.5], ["As", "8d", 0.2059, 0.25, 0.125]], "relaxed_in": "r²SCAN+rVV10", "starting_structure": "a calculated one from the Alexandria database"}, "values": {"formation_energy_with_its_atom_put_in_its_element_eV": 0.42, "the_same_with_no_atom_moved_eV": 1.19, "element_as": "grey As (space group R-3m)", "change_of_net_moment_muB": 0.0}, "ground_state": {"method": "r²SCAN+rVV10", "program": "dft", "energy_above_hull_meV_per_atom": 67, "magnetic_order": "none"}, "notes_on_the_results": {"notes": ["Relaxing moves the nearest atoms: 2 Cu by 0.39 Å outwards; 2 Sb by 0.35 Å inwards on average.", "A learned potential (PET-OMat) gave DFT its first guess, and found no other low minimum by pushing the atoms around this vacancy. From the undistorted crystal, DFT reached the same energy.", "The crystal lies above a mixture that has elemental As, so As's chemical potential in it may be above the element's, which would raise the energy by as much."]}, "run_times": {"this_property": ["The learned potential PET-OMat, relaxations of a supercell with a vacancy (47 atoms, 1 defect position): 29 s on 16 vCPUs (Intel Xeon).", "r²SCAN+rVV10 relaxation in a fixed cell, 3 runs (3×3×3 k-mesh): from 96 s (48 atoms, 5 steps) to 2.8 min (47 atoms, 5 steps) on 16 vCPUs (AMD EPYC), summing to 6.2 min.", "r²SCAN+rVV10 single point, 7 runs: from 36 s (8 atoms, 840 k-points) to 4.2 min (47 atoms, 140 k-points) on 16 vCPUs (AMD EPYC), summing to 15 min.", "r²SCAN+rVV10 single point (8 atoms, 162 k-points): 29 s on 4 vCPUs (AMD EPYC).", "Together these used 5.8 vCPU-hours.", "Its runs, timed or not, include those on the perfect crystal, but not any shared ones behind its element's energy."]}}